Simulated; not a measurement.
{"formula": "C3H5KN4O3S", "space_group": "P2_1/c", "property": "Bader charges", "method": {"name": "r²SCAN+rVV10, with Bader's analysis of the density", "program": "our DFT code", "known_error": "In our tests on over 100 crystals, our DFT code's and VASP's mean charges of an element differed by 0.01 e in the median, and by about 0.3 e at most, in perchlorates, where our DFT code's match a calculation with all the electrons."}, "notes": ["Sites are numbered by element in the order of the structure's list, and are given only where an element's atoms differ by 0.05 e or more.", "A Bader charge is not an oxidation state: in a salt it's usually smaller, and in an alloy it also counts how the atoms share the space.", "Our own script averages the atoms' charges, and gives any maximum of the density on a bond between two like atoms of a non-metal or metalloid to those atoms.", "The remaining notes are on the crystal's structure and ground state.", "The gap in r²SCAN+rVV10 is typically 20 to 30% too narrow, by our tests."], "structure": {"cell": {"a": 10.123, "b": 9.529, "c": 8.138, "beta": 108.74}, "sites": [["K", "4e", 0.0731, 0.2234, 0.0244], ["C", "4e", 0.2562, 0.0065, 0.4172], ["C", "4e", 0.3499, 0.5754, 0.3658], ["C", "4e", 0.3791, 0.6187, 0.2012], ["O", "4e", 0.1088, 0.0447, 0.7234], ["O", "4e", 0.1121, 0.7074, 0.2783], ["O", "4e", 0.1644, 0.544, 0.5195], ["N", "4e", 0.2658, 0.1335, 0.3572], ["N", "4e", 0.3511, 0.5049, 0.075], ["N", "4e", 0.3689, 0.199, 0.4827], ["N", "4e", 0.4212, 0.1166, 0.6139], ["H", "4e", 0.1859, 0.5766, 0.8524], ["H", "4e", 0.3142, 0.7077, 0.1395], ["H", "4e", 0.3908, 0.029, 0.9087], ["H", "4e", 0.3988, 0.6509, 0.468], ["H", "4e", 0.4884, 0.6483, 0.2322], ["S", "4e", 0.1693, 0.5693, 0.3444]], "relaxed_in": "r²SCAN+rVV10", "starting_structure": "a measured one from the Crystallography Open Database"}, "values": {"mean_charges_e": {"K": 0.89, "C": 0.42, "O": -1.43, "N": -0.46, "H": 0.12, "S": 3.39}, "charges_of_unlike_sites_e": {"C1": 1.05, "C2": -0.15, "C3": 0.34, "N1": -0.75, "N2": -0.88, "N3": -0.12, "N4": -0.1, "H1": 0.23, "H2": 0.09, "H3": 0.1, "H4": 0.08, "H5": 0.11}, "mean_basin_volumes_Å3": {"K": 19.3, "C": 8.7, "O": 18.0, "N": 13.1, "H": 5.6, "S": 5.0}}, "ground_state": {"method": "r²SCAN+rVV10", "program": "our DFT code", "energy_above_hull_meV_per_atom": 245, "magnetic_order": "none"}, "notes_on_the_results": {"notes": ["The remaining notes are on the crystal's structure and ground state.", "Its volume ends 6% smaller than in the measured structure from which it began. The calculation leaves out thermal and zero-point expansion."]}, "run_times": {"this_property": ["Our DFT code, r²SCAN+rVV10 single point with Bader charges (68 atoms, 60 k-points): 51 s on 16 vCPUs (AMD EPYC)."]}}